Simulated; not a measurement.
{"formula": "Li2BaMg2Ge2", "space_group": "R-3m", "property": "Seebeck coefficient against doping and temperature", "of": {"carriers": "electrons"}, "method": {"name": "Boltzmann equation at a constant relaxation time, on HSE06's bands with spin–orbit coupling, as our own script fitted them to its levels and r²SCAN's", "program": "The DFT code and BoltzTraP2 26.3.1", "known_error": "In our tests on five undoped semimetals at 300 K, it had the wrong sign in two, and missed the measured coefficients by 8 to 79 μV/K, while it gave another, Fe₂VAl, a false gap of about 1 eV. In later tests with the DFT code on ScAs and WSi₂, whose bands overlap by over 1 eV, it had the right signs, and missed their small coefficients by up to 7 μV/K. Our only test on a doped crystal whose bands overlap by over 0.1 eV in r²SCAN was Cu₃SbSe₄, which is really a semiconductor, and there it missed measured coefficients by up to 370 μV/K. Our checks add no k-points between the lines that a note describes, so a value can occasionally be off by several times what they show, above all where many bands cross near an edge, as in a supercell."}, "notes": ["Each mass is that of one parabolic band with as many electrons and the same conductivity or Seebeck coefficient. Those are of the electrons alone, and count the undoped crystal's own among them.", "The values without an axis are for grains of all orientations side by side.", "While one sign of carrier conducts, the coefficient depends on how the relaxation time changes with energy, and not on its length. The second set of values has scattering in proportion to the density of states, which in doped crystals missed measurements by more, nearly always falling short, and sometimes had the wrong sign. Among undoped semimetals it had the measured sign in CoSi, NbP, NbAs, TaAs and ScAs, but on r²SCAN's bands not in Fe₂VAl.", "Doping only moves the Fermi level in the static crystal's bands, which is crude at 10²¹ per cm³. Phonon drag and polarons are left out, and whether the crystal can be so doped or so heated isn't calculated."], "caution": "Some of these results are doubtful; see the notes after them.", "structure": {"cell": {"a": 4.592, "c": 26.227}, "sites": [["Li", "6c", 0, 0, 0.4303], ["Ba", "3a", 0, 0, 0], ["Mg", "6c", 0, 0, 0.1359], ["Ge", "6c", 0, 0, 0.2422]], "relaxed_in": "r²SCAN", "starting_structure": "a measured one from the Crystallography Open Database"}, "values": {"net_doping_per_cm3": [1e+18, 1e+19, 1e+20, 1e+21], "seebeck_coefficient_microvolt_per_K": {"300 K": [-57, -69, -93, -26], "600 K": [-50, -60, -110, -53], "900 K": [-46, -52, -95, -79]}, "seebeck_coefficient_with_scattering_by_density_of_states_microvolt_per_K": {"300 K": [-14, -24, -61, -3], "600 K": [-15, -20, -56, -10], "900 K": [-15, -18, -41, -21]}, "seebeck_coefficient_by_axis_microvolt_per_K": {"a": {"300 K": [-15, -30, -85, -28], "600 K": [-2, -12, -85, -57], "900 K": [4, -3, -58, -83]}, "c": {"300 K": [-135, -136, -101, -24], "600 K": [-145, -147, -142, -49], "900 K": [-146, -148, -152, -73]}}, "conductivity_over_relaxation_time_1e18_per_ohm_m_s": {"300 K": [4.6, 4.8, 9.7, 65], "600 K": [8.5, 8.6, 12, 63], "900 K": [13, 14, 16, 60]}, "conductivity_over_relaxation_time_by_axis_1e18_per_ohm_m_s": {"a": {"300 K": [4.4, 4.5, 7.7, 55], "600 K": [8.4, 8.4, 10, 53], "900 K": [13, 13, 14, 51]}, "c": {"300 K": [4.8, 5.4, 14, 87], "600 K": [8.7, 9.2, 15, 83], "900 K": [13, 14, 19, 79]}}, "undoped_seebeck_coefficient_microvolt_per_K": {"300 K": -56, "600 K": -49, "900 K": -45}, "undoped_seebeck_coefficient_with_scattering_by_density_of_states_microvolt_per_K": {"300 K": -13, "600 K": -14, "900 K": -15}, "undoped_seebeck_coefficient_by_axis_microvolt_per_K": {"a": {"300 K": -13, "600 K": -1, "900 K": 4}, "c": {"300 K": -135, "600 K": -144, "900 K": -146}}, "undoped_conductivity_over_relaxation_time_1e18_per_ohm_m_s": {"300 K": 4.5, "600 K": 8.5, "900 K": 13}, "undoped_conductivity_over_relaxation_time_by_axis_1e18_per_ohm_m_s": {"a": {"300 K": 4.4, "600 K": 8.4, "900 K": 13}, "c": {"300 K": 4.7, "600 K": 8.6, "900 K": 13}}, "undoped_carriers_of_each_sign_per_cm3": {"300 K": 2.9e+19, "600 K": 5.9e+19, "900 K": 1e+20}, "fermi_level_above_the_conduction_band_bottom_eV": {"300 K": [0.02, 0.03, 0.08, 0.36], "600 K": [0.01, 0.02, 0.07, 0.34], "900 K": [0.01, 0.01, 0.05, 0.33]}, "conductivity_mass_in_electron_masses": {"300 K": [0.31, 0.31, 0.32, 0.43], "600 K": [0.34, 0.34, 0.34, 0.45], "900 K": [0.37, 0.37, 0.37, 0.47]}, "seebeck_mass_in_electron_masses": {"300 K": [0.9, 0.89, 0.89, 0.88], "600 K": [0.89, 0.89, 0.89, 0.9], "900 K": [0.89, 0.89, 0.89, 0.93]}, "highest_power_factor_over_relaxation_time_1e10_W_per_m_K2_s": {"300 K": 9.0, "600 K": 24, "900 K": 40}, "doping_at_that_power_factor_per_cm3": {"300 K": 2e+20, "600 K": 3e+20, "900 K": 6e+20}, "seebeck_coefficient_at_that_power_factor_microvolt_per_K": {"300 K": -81, "600 K": -95, "900 K": -99}, "with_a_coefficient_of_at_least_100_microvolt_per_K": {"highest_power_factor_over_relaxation_time_1e10_W_per_m_K2_s": {"600 K": 24, "900 K": 40}, "doping_at_that_power_factor_per_cm3": {"600 K": 3e+20, "900 K": 6e+20}, "seebeck_coefficient_at_that_power_factor_microvolt_per_K": {"600 K": -101, "900 K": -100}}, "overlap_of_these_bands_eV": 0.09}, "ground_state": {"method": "r²SCAN", "program": "dft", "energy_above_hull_meV_per_atom": 0, "magnetic_order": "none"}, "notes_on_the_results": {"notes": ["The bands are r²SCAN's, corrected by a fit to HSE06's own levels at 44 k-points. Near the edges the fit misses a point that is left out of it by about 3 meV, on average.", "The bands have an overlap of 0.09 eV, against an overlap of 0.15 eV in r²SCAN with spin–orbit coupling. A narrow gap or an overlap can change much with the method, and these results with it.", "Within 0.3 eV of their bottom, the conduction bands have minima at the zone-boundary point k = (0, 0.5, 1) (3 valleys). Here k is in the reciprocal axes of the conventional cell. Valleys with a barrier of under 15 meV between them count as one. Where two bands cross, the interpolation can make the crossing look like a valley.", "The sums count the calculated bands' states within 1.2 eV of the band edges, with BoltzTraP2's limit on the Fermi function's argument (fd._FD_XMAX) set to 60. For the second set, our script finds the mean squared velocity at each energy in bins of 0.005 meV, on up to eight randomly shifted k-meshes.", "BoltzTraP2 interpolated the bands from 762 k-points that symmetry leaves distinct, and misses further points near the edges by about 1 meV. The crystal's lattice planes lie up to 8.7 Å apart, so each k-point near a band edge was put on a line of 16 across the zone, at right angles to those planes. As a check, the sums were repeated with lines of half as many, and with a Fourier series that is smoother from one line to the next, and on a coarser mesh of the interpolated bands, each time with other random shifts. That changes the given tables of Seebeck coefficients and conductivities by 1% or less, with a coefficient's size taken as at least 86 μV/K and at most 500.", "If the real crystal has a gap, even HSE06 may leave it too narrow or closed, since the structure was relaxed without one, which can move the bonds that set it.", "The undoped crystal's own electrons and holes change the coefficient by 10 μV/K or more up to 10²⁰ per cm³ at 300 K, up to 10²⁰ at 600 K and up to 10²⁰ at 900 K, and the second set's often at heavier doping and lower temperature too. Those values hang on the overlap, and on giving electrons and holes the same relaxation time.", "The undoped values hang on the overlap, and the coefficient above all on the assumption that electrons and holes have the same relaxation time.", "The highest power factor is sought among the dopings of 10¹⁷ to 10²¹ per cm³ that give the coefficient the carriers' own sign, and leave the Fermi level within 0.5 eV of the overlap. At 300, 600 and 900 K its coefficient is under 100 μV/K in size, so the carriers' own conduction of heat would leave a poor thermoelectric.", "The remaining notes are on the crystal's structure and ground state.", "The ground state's bands, in r²SCAN, touch or overlap only slightly, and that functional can close a real gap."]}, "run_times": {"this_property": ["r²SCAN+SOC single point with band energies, 5 runs (7 atoms, 392 k-points): from 9 s (bands at 8 k-points) to 21 s (bands at 132 k-points) on 16 vCPUs (AMD EPYC), summing to 81 s.", "Gaussian-process model of a hybrid's correction to the bands, 3 runs: 1 s each on 4 vCPUs (AMD EPYC), summing to 3 s.", "HSE06+SOC single point with band energies, 2 runs (7 atoms, 49 k-points, light settings): 80 s (bands at 16 k-points) and 81 s (bands at 20 k-points) on 16 vCPUs (AMD EPYC).", "r²SCAN+SOC single point with band energies, 3 runs (7 atoms, 392 k-points, bands at 175 k-points): 45 to 49 s each on 16 vCPUs (Intel Xeon), summing to 2.4 min.", "BoltzTraP2, band interpolation and Boltzmann transport, 4 runs (7 atoms, 7 bands): from 13 s (662 irreducible k-points) to 31 s (762 irreducible k-points) on 4 vCPUs (Intel Xeon), summing to 70 s.", "BoltzTraP2, band interpolation and search for valleys (7 atoms, 7 bands, 243 irreducible k-points): 3 s on 4 vCPUs (Intel Xeon).", "Together these used 1.8 vCPU-hours."]}}